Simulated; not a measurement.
{"formula": "BaZrO3", "space_group": "Pm-3m", "property": "the gap and the moments in a hybrid functional", "method": {"name": "a hybrid functional, starting from the crystal as relaxed in r²SCAN", "program": "dft", "settings": {"hybrid": "r2SCANh"}, "run_in": "r²SCANh", "as_run": ["The DFT code calculated the crystal as relaxed in r²SCAN, with no atom moved, in r²SCANh, which has 10% exact exchange at every range, with the rest of exchange and correlation from r²SCAN."], "in_general": "Bands and any moments are made self-consistent in the hybrid from the ground state's magnetic order, with atoms held and without spin–orbit coupling. The less a crystal screens, the more exact exchange it needs. In our tests against 125 nonmagnetic solids' measured gaps, HSE06 was mostly nearer where PBE0 gave under 5 eV, which averaged 0.5 too wide. PBE0 was nearer above. Beyond 6.5 eV both fell short. The DFT code gives the levels and the moments, and our own scripts find the band edges among them."}, "notes": ["The DFT code calculated the crystal as relaxed in r²SCAN, with no atom moved, in r²SCANh, which has 10% exact exchange at every range, with the rest of exchange and correlation from r²SCAN."], "structure": {"cell": {"a": 4.205}, "sites": [["Ba", "1a", 0, 0, 0], ["Zr", "1b", 0.5, 0.5, 0.5], ["O", "3c", 0, 0.5, 0.5]], "relaxed_in": "r²SCAN", "starting_structure": "a measured one from the Crystallography Open Database"}, "values": {"band_gap_by_r²SCANh_in_eV": 4.56}, "notes_on_the_results": {"notes": ["Band gap (r²SCANh): 4.56 eV, indirect, from R to Γ. The least direct gap is 4.81 eV, at Γ. r²SCAN's own gap is 3.73 eV, and its least direct gap is 3.96 eV."]}, "run_times": {"this_calculation": ["r²SCANh single point with band energies (5 atoms, 5×5×5 k-mesh, bands at 3 k-points): 33 s on 16 vCPUs (AMD EPYC)."]}}